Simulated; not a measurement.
{"material": "monolayer TiS₃ on Nb₂CS₂", "family": "contacts to monolayer semiconductors", "design": {"channel": "TiS3", "contact": "Nb2CS2", "face": null}, "system": "monolayer TiS₃ on Nb₂CS₂", "channel": "TiS₃", "contact": "Nb₂CS₂", "contact_structure": "sulfur-ended MXene", "contact_face": "(0001)", "method": "One unstrained sheet on a slab of the contact, relaxed in r²SCAN+rVV10 by our DFT code, with 0.1 eV of Gaussian smearing, from a structure that the learned potential PET-MAD had chosen and relaxed. The free sheet's HSE06 band edges, with spin–orbit shifts from r²SCAN in VASP, are placed by the electrostatic potential at the sheet's innermost atoms. The values are the cells' weighted mean.", "check_against_measurements": {"summary": "Against published spectra of 18 monolayers on clean conductors (such as those of Bruix et al.), hole barriers were 0.20 eV off (root mean square, and 0.64 at worst), and the change from one channel to another 0.13 eV off, while three monolayer transistors' electron barriers (Xing et al. and Liu et al.) were 0.16 to 0.63 eV under the calculated ones. The change from one contact to another is much less sure: in those spectra it was 0.23 eV off, no better than predicting no change (0.20), and in devices, mostly of thicker flakes that were calculated as one sheet, it was 0.34 eV off against 0.42, a gain that rests on one laboratory's series, with only 5 of 14 large calculated changes measured at half their size or more. One more measured contact gave no result, as its relaxation didn't settle. A later comparison, with one spectrum each of MoSSe, WSSe, PtTe₂, phosphorene, arsenene and PbI₂ (such as that of Sakano et al.), was worse: their hole barriers were 0.38 eV off (0.73 for phosphorene), and a change of channel 0.41 eV, against 0.73 for predicting none. Beyond those, only the dichalcogenides of Mo and W, PtSe₂, InSe and GaSe were compared. The other properties, the metallic compounds and most of the other contacts weren't.", "properties": {"electron barrier": {"bar": "missed, with an error of 0.23 eV in a change of contact in spectra, against 0.20 for predicting no change, though it met the bar in devices and, over all the spectra, for a change of channel", "least_change_taken_as_resolved": "0.45 eV"}, "hole barrier": {"bar": "missed, with an error of 0.23 eV in a change of contact in spectra, against 0.20 for predicting no change, though it met the bar in devices and, over all the spectra, for a change of channel", "least_change_taken_as_resolved": "0.45 eV"}}, "failed": {"a barrier's change between two contacts, against spectra": "an error in a change of 0.23 eV, against a bar of 0.40 and 0.20 for predicting no change, though it beat that against devices"}}, "limits": "This is an ideal, clean and static contact to an undoped sheet, unlike a metal that is evaporated straight onto one. The free sheet's edges are moved rigidly, which leaves out the contact's screening of the gap and the mixing of their states. Barriers read from transistors can be far lower. Only pure Fe, Co and Ni have spin, and no charge density wave is looked for, though a contact's free top layer can relax into one. The sheet can shift one thin slab's work function by up to about 0.3 eV.", "definitions": "The electron barrier is the sheet's conduction edge less the Fermi level, and the hole barrier the Fermi level less its valence edge. The spacing is between the two facing planes of atoms. The work of separation parts the two without letting either relax.", "free_sheet": {"structure": "ZrSe₃ type", "lattice_A": [3.401, 5.006], "ionisation_energy_eV": 5.817, "electron_affinity_eV": 4.702}, "values": {"electron_barrier_eV": 0.867, "hole_barrier_eV": 0.248, "work_function_of_slab_underside_eV": 5.784, "vacuum_level_change_on_adding_sheet_eV": -0.218, "rigid_work_of_separation_J_per_m2": 0.307, "spacing_between_outer_planes_A": 3.409}, "cells": [{"contact_thickness": "2 layers", "contact_strains": [0.0253, -0.0272], "area_A2": 102.15, "weight": 1, "values": {"electron_barrier_eV": 0.867, "hole_barrier_eV": 0.248, "work_function_of_slab_underside_eV": 5.784, "vacuum_level_change_on_adding_sheet_eV": -0.218, "rigid_work_of_separation_J_per_m2": 0.307, "spacing_between_outer_planes_A": 3.409}, "largest_force_eV_per_A": 0.038, "structure_from_learned_potential": {"cell_A": [[6.802, 5.006, 0.0], [-6.802, 10.012, 0.0], [0.0, 0.0, 37.653]], "symbols": ["Ti", "Ti", "S", "S", "S", "S", "S", "S", "Ti", "Ti", "S", "S", "S", "S", "S", "S", "Ti", "Ti", "S", "S", "S", "S", "S", "S", "Ti", "Ti", "S", "S", "S", "S", "S", "S", "Ti", "Ti", "S", "S", "S", "S", "S", "S", "Ti", "Ti", "S", "S", "S", "S", "S", "S", "S", "S", "S", "S", "S", "S", "S", "S", "S", "S", "S", "Nb", "Nb", "Nb", "Nb", "Nb", "Nb", "Nb", "Nb", "Nb", "Nb", "Nb", "C", "C", "C", "C", "C", "C", "C", "C", "C", "C", "C", "Nb", "Nb", "Nb", "Nb", "Nb", "Nb", "Nb", "Nb", "Nb", "Nb", "Nb", "S", "S", "S", "S", "S", "S", "S", "S", "S", "S", "S", "S", "S", "S", "S", "S", "S", "S", "S", "S", "S", "S", "Nb", "Nb", "Nb", "Nb", "Nb", "Nb", "Nb", "Nb", "Nb", "Nb", "Nb", "C", "C", "C", "C", "C", "C", "C", "C", "C", "C", "C", "Nb", "Nb", "Nb", "Nb", "Nb", "Nb", "Nb", "Nb", "Nb", "Nb", "Nb", "S", "S", "S", "S", "S", "S", "S", "S", "S", "S", "S"], "positions_A": [[-3.983, 6.306, 29.147], [-2.28, 8.821, 26.476], [-3.961, 7.791, 25.001], [-2.286, 7.317, 30.651], [-4.009, 9.822, 24.972], [-2.284, 10.292, 30.648], [-3.982, 8.812, 28.243], [-2.28, 6.311, 27.379], [-3.985, 11.311, 29.149], [-2.293, 13.815, 26.475], [-3.985, 12.804, 24.961], [-2.288, 12.323, 30.653], [-4.0, 14.836, 24.98], [-2.285, 15.299, 30.648], [-3.988, 13.816, 28.24], [-2.284, 11.316, 27.38], [-0.585, 1.3, 29.148], [1.112, 3.804, 26.469], [-0.59, 2.788, 24.97], [1.112, 2.311, 30.652], [-0.583, 4.82, 24.966], [1.118, 5.286, 30.646], [-0.584, 3.804, 28.238], [1.117, 1.302, 27.381], [-0.582, 6.306, 29.146], [1.119, 8.821, 26.469], [-0.569, 7.799, 24.976], [1.114, 7.318, 30.651], [-0.591, 9.833, 24.966], [1.119, 10.292, 30.647], [-0.579, 8.811, 28.24], [1.118, 6.31, 27.376], [-0.584, 11.312, 29.148], [1.113, 13.821, 26.481], [-0.569, 12.814, 24.967], [1.115, 12.323, 30.652], [-0.614, 14.845, 25.004], [1.116, 15.298, 30.648], [-0.587, 13.815, 28.244], [1.117, 11.317, 27.381], [2.816, 6.306, 29.146], [4.517, 8.816, 26.469], [2.818, 7.805, 24.965], [4.514, 7.318, 30.651], [2.822, 9.837, 24.975], [4.52, 10.292, 30.646], [2.82, 8.811, 28.238], [4.516, 6.309, 27.38], [-0.039, -0.069, 21.566], [0.579, 3.115, 21.575], [-1.912, 5.391, 21.58], [-4.384, 7.663, 21.564], [3.674, 4.023, 21.57], [1.185, 6.299, 21.583], [-1.297, 8.576, 21.567], [-3.753, 10.854, 21.565], [4.283, 7.207, 21.581], [1.794, 9.484, 21.573], [-0.666, 11.758, 21.562], [0.587, 13.149, 19.943], [1.21, 1.321, 19.945], [-1.266, 3.594, 19.956], [-3.744, 5.866, 19.95], [-2.501, 12.24, 19.942], [1.828, 4.505, 19.952], [-0.651, 6.777, 19.952], [-3.126, 9.054, 19.944], [4.92, 5.416, 19.949], [2.442, 7.687, 19.955], [-0.034, 9.962, 19.943], [-4.974, 9.523, 18.758], [2.45, 2.699, 18.76], [-0.025, 4.971, 18.765], [-2.5, 7.245, 18.761], [-1.262, 13.62, 18.758], [3.068, 5.883, 18.763], [0.592, 8.154, 18.763], [-1.882, 10.432, 18.756], [-0.642, 1.788, 18.762], [3.684, 9.065, 18.765], [1.21, 11.341, 18.759], [-0.018, -0.023, 17.573], [0.601, 3.164, 17.576], [-1.873, 5.435, 17.576], [-4.346, 7.71, 17.572], [3.693, 4.073, 17.574], [1.219, 6.347, 17.576], [-1.255, 8.619, 17.573], [-3.728, 10.898, 17.571], [4.312, 7.258, 17.577], [1.838, 9.53, 17.574], [-0.636, 11.807, 17.571], [0.618, 13.198, 15.951], [1.237, 1.365, 15.951], [-1.237, 3.641, 15.951], [-3.71, 5.916, 15.951], [-2.474, 12.287, 15.951], [1.855, 4.551, 15.951], [-0.618, 6.826, 15.951], [-3.092, 9.102, 15.951], [4.947, 5.461, 15.951], [2.474, 7.736, 15.951], [0.0, 10.012, 15.951], [0.0, 0.0, 12.63], [0.618, 3.186, 12.63], [-1.855, 5.461, 12.63], [-4.329, 7.736, 12.63], [3.71, 4.096, 12.63], [1.237, 6.371, 12.63], [-1.237, 8.647, 12.63], [-3.71, 10.922, 12.63], [4.329, 7.281, 12.63], [1.855, 9.557, 12.63], [-0.618, 11.832, 12.63], [0.618, 13.198, 11.004], [1.237, 1.365, 11.004], [-1.237, 3.641, 11.004], [-3.71, 5.916, 11.004], [-2.474, 12.287, 11.004], [1.855, 4.551, 11.004], [-0.618, 6.826, 11.004], [-3.092, 9.102, 11.004], [4.947, 5.461, 11.004], [2.474, 7.736, 11.004], [0.0, 10.012, 11.004], [-4.947, 9.557, 9.812], [2.474, 2.73, 9.812], [0.0, 5.006, 9.812], [-2.474, 7.281, 9.812], [-1.237, 13.653, 9.812], [3.092, 5.916, 9.812], [0.618, 8.192, 9.812], [-1.855, 10.467, 9.812], [-0.618, 1.82, 9.812], [3.71, 9.102, 9.812], [1.237, 11.377, 9.812], [0.0, 0.0, 8.627], [0.618, 3.186, 8.627], [-1.855, 5.461, 8.627], [-4.329, 7.736, 8.627], [3.71, 4.096, 8.627], [1.237, 6.371, 8.627], [-1.237, 8.647, 8.627], [-3.71, 10.922, 8.627], [4.329, 7.281, 8.627], [1.855, 9.557, 8.627], [-0.618, 11.832, 8.627], [0.618, 13.198, 7.0], [1.237, 1.365, 7.0], [-1.237, 3.641, 7.0], [-3.71, 5.916, 7.0], [-2.474, 12.287, 7.0], [1.855, 4.551, 7.0], [-0.618, 6.826, 7.0], [-3.092, 9.102, 7.0], [4.947, 5.461, 7.0], [2.474, 7.736, 7.0], [0.0, 10.012, 7.0]]}, "structure_after_dft": {"cell_A": [[6.802, 5.006, 0.0], [-6.802, 10.012, 0.0], [0.0, 0.0, 37.653]], "symbols": ["Ti", "Ti", "S", "S", "S", "S", "S", "S", "Ti", "Ti", "S", "S", "S", "S", "S", "S", "Ti", "Ti", "S", "S", "S", "S", "S", "S", "Ti", "Ti", "S", "S", "S", "S", "S", "S", "Ti", "Ti", "S", "S", "S", "S", "S", "S", "Ti", "Ti", "S", "S", "S", "S", "S", "S", "S", "S", "S", "S", "S", "S", "S", "S", "S", "S", "S", "Nb", "Nb", "Nb", "Nb", "Nb", "Nb", "Nb", "Nb", "Nb", "Nb", "Nb", "C", "C", "C", "C", "C", "C", "C", "C", "C", "C", "C", "Nb", "Nb", "Nb", "Nb", "Nb", "Nb", "Nb", "Nb", "Nb", "Nb", "Nb", "S", "S", "S", "S", "S", "S", "S", "S", "S", "S", "S", "S", "S", "S", "S", "S", "S", "S", "S", "S", "S", "S", "Nb", "Nb", "Nb", "Nb", "Nb", "Nb", "Nb", "Nb", "Nb", "Nb", "Nb", "C", "C", "C", "C", "C", "C", "C", "C", "C", "C", "C", "Nb", "Nb", "Nb", "Nb", "Nb", "Nb", "Nb", "Nb", "Nb", "Nb", "Nb", "S", "S", "S", "S", "S", "S", "S", "S", "S", "S", "S"], "positions_A": [[-3.983, 6.312, 29.116], [-2.28, 8.817, 26.453], [-3.971, 7.787, 24.98], [-2.282, 7.329, 30.617], [-3.999, 9.821, 24.945], [-2.284, 10.301, 30.619], [-3.981, 8.816, 28.227], [-2.282, 6.31, 27.347], [-3.985, 11.319, 29.119], [-2.287, 13.812, 26.451], [-3.981, 12.8, 24.934], [-2.285, 12.337, 30.62], [-3.988, 14.834, 24.949], [-2.286, 15.308, 30.616], [-3.987, 13.819, 28.22], [-2.284, 11.316, 27.347], [-0.585, 1.307, 29.115], [1.117, 3.8, 26.444], [-0.589, 2.784, 24.944], [1.115, 2.326, 30.617], [-0.574, 4.819, 24.938], [1.117, 5.295, 30.615], [-0.583, 3.808, 28.217], [1.118, 1.304, 27.348], [-0.582, 6.313, 29.114], [1.12, 8.816, 26.444], [-0.579, 7.794, 24.953], [1.118, 7.33, 30.616], [-0.585, 9.829, 24.935], [1.119, 10.3, 30.617], [-0.579, 8.814, 28.221], [1.118, 6.31, 27.343], [-0.584, 11.318, 29.119], [1.117, 13.818, 26.46], [-0.571, 12.809, 24.945], [1.119, 12.336, 30.619], [-0.599, 14.843, 24.976], [1.115, 15.308, 30.618], [-0.586, 13.818, 28.226], [1.116, 11.317, 27.349], [2.816, 6.313, 29.114], [4.519, 8.811, 26.444], [2.812, 7.801, 24.936], [4.517, 7.332, 30.615], [2.827, 9.836, 24.948], [4.52, 10.3, 30.615], [2.819, 8.813, 28.217], [4.516, 6.31, 27.346], [-0.03, -0.063, 21.535], [0.589, 3.126, 21.544], [-1.893, 5.403, 21.545], [-4.367, 7.678, 21.532], [3.682, 4.034, 21.54], [1.203, 6.312, 21.548], [-1.276, 8.59, 21.537], [-3.741, 10.864, 21.534], [4.297, 7.22, 21.546], [1.816, 9.497, 21.541], [-0.652, 11.77, 21.533], [0.594, 13.166, 19.908], [1.216, 1.335, 19.915], [-1.259, 3.61, 19.919], [-3.734, 5.886, 19.915], [-2.495, 12.256, 19.91], [1.833, 4.522, 19.918], [-0.641, 6.795, 19.918], [-3.116, 9.073, 19.91], [4.925, 5.431, 19.916], [2.45, 7.705, 19.917], [-0.024, 9.982, 19.912], [-4.964, 9.528, 18.718], [2.456, 2.703, 18.721], [-0.016, 4.976, 18.724], [-2.49, 7.25, 18.722], [-1.254, 13.624, 18.719], [3.076, 5.887, 18.724], [0.602, 8.16, 18.723], [-1.872, 10.437, 18.718], [-0.635, 1.792, 18.723], [3.694, 9.071, 18.724], [1.22, 11.346, 18.719], [-0.01, -0.028, 17.525], [0.608, 3.158, 17.528], [-1.865, 5.431, 17.528], [-4.339, 7.706, 17.525], [3.7, 4.068, 17.527], [1.227, 6.342, 17.528], [-1.247, 8.616, 17.526], [-3.721, 10.893, 17.524], [4.318, 7.253, 17.528], [1.845, 9.527, 17.527], [-0.629, 11.802, 17.523], [0.618, 13.198, 15.9], [1.237, 1.365, 15.9], [-1.237, 3.641, 15.9], [-3.71, 5.916, 15.9], [-2.474, 12.287, 15.9], [1.855, 4.551, 15.9], [-0.618, 6.826, 15.9], [-3.092, 9.102, 15.9], [4.947, 5.461, 15.9], [2.474, 7.736, 15.9], [0.0, 10.012, 15.9], [0.0, 0.0, 12.71], [0.618, 3.186, 12.71], [-1.855, 5.461, 12.71], [-4.329, 7.736, 12.71], [3.71, 4.096, 12.71], [1.237, 6.371, 12.71], [-1.237, 8.647, 12.71], [-3.71, 10.922, 12.71], [4.329, 7.281, 12.71], [1.855, 9.557, 12.71], [-0.618, 11.832, 12.71], [0.618, 13.198, 11.081], [1.237, 1.365, 11.081], [-1.237, 3.641, 11.081], [-3.71, 5.916, 11.081], [-2.474, 12.287, 11.081], [1.855, 4.551, 11.081], [-0.618, 6.826, 11.081], [-3.092, 9.102, 11.081], [4.947, 5.461, 11.081], [2.474, 7.736, 11.081], [0.0, 10.012, 11.081], [-4.947, 9.557, 9.885], [2.474, 2.73, 9.885], [0.0, 5.006, 9.885], [-2.474, 7.281, 9.885], [-1.237, 13.653, 9.885], [3.092, 5.916, 9.885], [0.618, 8.192, 9.885], [-1.855, 10.467, 9.885], [-0.618, 1.82, 9.885], [3.71, 9.102, 9.885], [1.237, 11.377, 9.885], [0.0, 0.0, 8.693], [0.618, 3.186, 8.693], [-1.855, 5.461, 8.693], [-4.329, 7.736, 8.693], [3.71, 4.096, 8.693], [1.237, 6.371, 8.693], [-1.237, 8.647, 8.693], [-3.71, 10.922, 8.693], [4.329, 7.281, 8.693], [1.855, 9.557, 8.693], [-0.618, 11.832, 8.693], [0.618, 13.198, 7.066], [1.237, 1.365, 7.066], [-1.237, 3.641, 7.066], [-3.71, 5.916, 7.066], [-2.474, 12.287, 7.066], [1.855, 4.551, 7.066], [-0.618, 6.826, 7.066], [-3.092, 9.102, 7.066], [4.947, 5.461, 7.066], [2.474, 7.736, 7.066], [0.0, 10.012, 7.066]]}}], "notes_on_the_results": {"notes": ["in the slab's own method the sheet's valence edge lies at −0.02 eV from the Fermi level, so with 0.1 eV of smearing holes enter that band and hold the Fermi level there; the hole barrier uses HSE06's edge with its spin–orbit shift, which lies at −0.23 eV from that one"]}, "run_times": ["starting structure from the learned potential PET-MAD (158 atoms): 58 s on 16 vCPUs (Intel Xeon).", "r²SCAN+rVV10 relaxation in our DFT code (158 atoms): 209 s on 60 vCPUs (AMD EPYC).", "r²SCAN+rVV10 single point in our DFT code (158 atoms): 193 s on 60 vCPUs (AMD EPYC).", "r²SCAN+rVV10 single points on the whole and its two parts in our DFT code (158 atoms): 157 s on 60 vCPUs (AMD EPYC)."]}